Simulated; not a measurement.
{"series": "A molecule breaks one of a surface atom's bonds (the etchant: H₂O; the proton's relay: none; the surface: β-Si₃N₄(0001) with 6.0 F and 6.0 NH per nm²; the site: 1; the atom's end groups: F; the atom's bonds to the solid: 3; the kind of bond: one to the solid)", "what_changes": "the bond", "about": "These values are gathered from the members' own records, and the series may have further members that aren't given here. A pair of members is compared in the methods that have both. The methods disagree on it if two put it in opposite orders, each by more than any stated margin, and it's otherwise too close to tell if one is within that margin. Signs are counted likewise. A percentage is null where the mean size is within the margin. Agreement between methods doesn't show that they're right.", "quantities": [{"quantity": "the barrier from the lowest earlier minimum on the surface to the saddle, in eV", "methods_and_checks": ["Plane-wave PAW DFT on slabs in VASP 6.6.1, with no zero-point terms. A learned potential proposed the structures, r²SCAN+rVV10 converged them, and any other method is a single point on those. Where 17 saddles from the same search were set against experiments, mostly for small molecules on silicon and metals, r²SCAN+rVV10's energy from the gas was off by 0.38 eV on average (70% of their mean size), and too low in 16. Against seven measured activation energies of eliminations from silanes, halodisilanes and germanes in the gas, r²SCAN+rVV10 with zero-point terms was off by 0.18 eV on average (8%), and missed our mark on the changes between like reactions (0.28 eV off, or about 100% of their mean size). On those molecules ωB97M-V (7%) and CCSD(T) (5%) met our marks. The highest step of one atom's removal didn't predict the measured activation energies of eight whole etches of Si and SiO₂, and missed our mark. Three of those, all by halogens or their atoms, had a stage for which no path to a stable product was found, and the other five were off by 0.8 eV on average (about 80%). These checks, and any counts of repeated searches, are from calculations in our DFT code, another code. The quickest 26 of 28 steps that were searched afresh in both codes had the same sort of outcome, though in one a search found only a part of the path. Their r²SCAN+rVV10 barriers and other energies differed by a mean 0.018 eV (under 2%), and by at most 0.05 eV but for two reaction energies (0.13 and 0.28 eV), whose searches probably found different products. The other 2 weren't compared. RPBE has no dispersion term, so can put a state that dispersion binds, as it does a large adsorbed molecule, far too high. The methods' agreement is therefore also counted without it. A value “on a cluster” is a hybrid's on the slab, corrected to the named method on a cluster that is cut from it, and so isn't independent of that hybrid's."], "members": [{"member": "to *N (a back bond)", "note": "Its own record lists a doubt.", "r²SCAN+rVV10": 1.74, "CCSD(T) on a cluster": 1.92, "HSE06-D3(BJ)": 1.83, "rev-vdW-DF2": 1.68, "RPBE": 1.92, "ωB97M-V on a cluster": 1.86}, {"member": "to *NH (a back bond)", "note": "Its own record lists a doubt. The bond may stay as a dative one, so this is an addition across it.", "r²SCAN+rVV10": 1.62, "CCSD(T) on a cluster": 1.83, "HSE06-D3(BJ)": 1.71, "rev-vdW-DF2": 1.57, "RPBE": 1.94, "ωB97M-V on a cluster": 1.77}], "agreement": {"margin": 0.03, "all methods but CCSD(T) on a cluster and RPBE and ωB97M-V on a cluster": {"on_each_member's_sign": {"agree": 2, "disagree": 0}, "on_each_pair's_order": {"agree": 1, "disagree": 0}}, "all methods": {"on_each_member's_sign": {"agree": 2, "disagree": 0}, "on_each_pair's_order": {"agree": 0, "disagree": 0, "too_close_to_tell": 1}}, "HSE06-D3(BJ) against r²SCAN+rVV10": {"on_each_member's_sign": {"agree": 2, "disagree": 0}, "on_each_pair's_order": {"agree": 1, "disagree": 0}, "mean_difference": 0.09, "mean_absolute_difference_as_percent_of_the_mean_size": 5.4, "mean_absolute_difference_in_changes_between_members_as_percent_of_their_mean_size": 0.0}, "rev-vdW-DF2 against r²SCAN+rVV10": {"on_each_member's_sign": {"agree": 2, "disagree": 0}, "on_each_pair's_order": {"agree": 1, "disagree": 0}, "mean_difference": -0.055, "mean_absolute_difference_as_percent_of_the_mean_size": 3.3, "mean_absolute_difference_in_changes_between_members_as_percent_of_their_mean_size": 8.3}, "CCSD(T) on a cluster against r²SCAN+rVV10": {"on_each_member's_sign": {"agree": 2, "disagree": 0}, "on_each_pair's_order": {"agree": 1, "disagree": 0}, "mean_difference": 0.195, "mean_absolute_difference_as_percent_of_the_mean_size": 11.6, "mean_absolute_difference_in_changes_between_members_as_percent_of_their_mean_size": 25.0}, "RPBE against r²SCAN+rVV10": {"on_each_member's_sign": {"agree": 2, "disagree": 0}, "on_each_pair's_order": {"agree": 0, "disagree": 0, "too_close_to_tell": 1}, "mean_difference": 0.25, "mean_absolute_difference_as_percent_of_the_mean_size": 14.9, "mean_absolute_difference_in_changes_between_members_as_percent_of_their_mean_size": 116.7}, "ωB97M-V on a cluster against r²SCAN+rVV10": {"on_each_member's_sign": {"agree": 2, "disagree": 0}, "on_each_pair's_order": {"agree": 1, "disagree": 0}, "mean_difference": 0.135, "mean_absolute_difference_as_percent_of_the_mean_size": 8.0, "mean_absolute_difference_in_changes_between_members_as_percent_of_their_mean_size": 25.0}}}, {"quantity": "the largest rise on the whole way from the reactants to the products, any desorption included, in eV", "methods_and_checks": ["Plane-wave PAW DFT on slabs in VASP 6.6.1, with no zero-point terms. A learned potential proposed the structures, r²SCAN+rVV10 converged them, and any other method is a single point on those. Where 17 saddles from the same search were set against experiments, mostly for small molecules on silicon and metals, r²SCAN+rVV10's energy from the gas was off by 0.38 eV on average (70% of their mean size), and too low in 16. Against seven measured activation energies of eliminations from silanes, halodisilanes and germanes in the gas, r²SCAN+rVV10 with zero-point terms was off by 0.18 eV on average (8%), and missed our mark on the changes between like reactions (0.28 eV off, or about 100% of their mean size). On those molecules ωB97M-V (7%) and CCSD(T) (5%) met our marks. The highest step of one atom's removal didn't predict the measured activation energies of eight whole etches of Si and SiO₂, and missed our mark. Three of those, all by halogens or their atoms, had a stage for which no path to a stable product was found, and the other five were off by 0.8 eV on average (about 80%). These checks, and any counts of repeated searches, are from calculations in our DFT code, another code. The quickest 26 of 28 steps that were searched afresh in both codes had the same sort of outcome, though in one a search found only a part of the path. Their r²SCAN+rVV10 barriers and other energies differed by a mean 0.018 eV (under 2%), and by at most 0.05 eV but for two reaction energies (0.13 and 0.28 eV), whose searches probably found different products. The other 2 weren't compared. RPBE has no dispersion term, so can put a state that dispersion binds, as it does a large adsorbed molecule, far too high. The methods' agreement is therefore also counted without it. A value “on a cluster” is a hybrid's on the slab, corrected to the named method on a cluster that is cut from it, and so isn't independent of that hybrid's."], "members": [{"member": "to *N (a back bond)", "note": "Its own record lists a doubt.", "r²SCAN+rVV10": 1.74, "CCSD(T) on a cluster": 1.92, "HSE06-D3(BJ)": 1.83, "rev-vdW-DF2": 1.68, "RPBE": 1.92, "ωB97M-V on a cluster": 1.86}, {"member": "to *NH (a back bond)", "note": "Its own record lists a doubt. The bond may stay as a dative one, so this is an addition across it.", "r²SCAN+rVV10": 1.62, "CCSD(T) on a cluster": 1.83, "HSE06-D3(BJ)": 1.71, "rev-vdW-DF2": 1.57, "RPBE": 1.94, "ωB97M-V on a cluster": 1.77}], "agreement": {"margin": 0.03, "all methods but CCSD(T) on a cluster and RPBE and ωB97M-V on a cluster": {"on_each_member's_sign": {"agree": 2, "disagree": 0}, "on_each_pair's_order": {"agree": 1, "disagree": 0}}, "all methods": {"on_each_member's_sign": {"agree": 2, "disagree": 0}, "on_each_pair's_order": {"agree": 0, "disagree": 0, "too_close_to_tell": 1}}, "HSE06-D3(BJ) against r²SCAN+rVV10": {"on_each_member's_sign": {"agree": 2, "disagree": 0}, "on_each_pair's_order": {"agree": 1, "disagree": 0}, "mean_difference": 0.09, "mean_absolute_difference_as_percent_of_the_mean_size": 5.4, "mean_absolute_difference_in_changes_between_members_as_percent_of_their_mean_size": 0.0}, "rev-vdW-DF2 against r²SCAN+rVV10": {"on_each_member's_sign": {"agree": 2, "disagree": 0}, "on_each_pair's_order": {"agree": 1, "disagree": 0}, "mean_difference": -0.055, "mean_absolute_difference_as_percent_of_the_mean_size": 3.3, "mean_absolute_difference_in_changes_between_members_as_percent_of_their_mean_size": 8.3}, "CCSD(T) on a cluster against r²SCAN+rVV10": {"on_each_member's_sign": {"agree": 2, "disagree": 0}, "on_each_pair's_order": {"agree": 1, "disagree": 0}, "mean_difference": 0.195, "mean_absolute_difference_as_percent_of_the_mean_size": 11.6, "mean_absolute_difference_in_changes_between_members_as_percent_of_their_mean_size": 25.0}, "RPBE against r²SCAN+rVV10": {"on_each_member's_sign": {"agree": 2, "disagree": 0}, "on_each_pair's_order": {"agree": 0, "disagree": 0, "too_close_to_tell": 1}, "mean_difference": 0.25, "mean_absolute_difference_as_percent_of_the_mean_size": 14.9, "mean_absolute_difference_in_changes_between_members_as_percent_of_their_mean_size": 116.7}, "ωB97M-V on a cluster against r²SCAN+rVV10": {"on_each_member's_sign": {"agree": 2, "disagree": 0}, "on_each_pair's_order": {"agree": 1, "disagree": 0}, "mean_difference": 0.135, "mean_absolute_difference_as_percent_of_the_mean_size": 8.0, "mean_absolute_difference_in_changes_between_members_as_percent_of_their_mean_size": 25.0}}}, {"quantity": "the saddle's energy from the gas, in eV", "methods_and_checks": ["Plane-wave PAW DFT on slabs in VASP 6.6.1, with no zero-point terms. A learned potential proposed the structures, r²SCAN+rVV10 converged them, and any other method is a single point on those. Where 17 saddles from the same search were set against experiments, mostly for small molecules on silicon and metals, r²SCAN+rVV10's energy from the gas was off by 0.38 eV on average (70% of their mean size), and too low in 16. Against seven measured activation energies of eliminations from silanes, halodisilanes and germanes in the gas, r²SCAN+rVV10 with zero-point terms was off by 0.18 eV on average (8%), and missed our mark on the changes between like reactions (0.28 eV off, or about 100% of their mean size). On those molecules ωB97M-V (7%) and CCSD(T) (5%) met our marks. The highest step of one atom's removal didn't predict the measured activation energies of eight whole etches of Si and SiO₂, and missed our mark. Three of those, all by halogens or their atoms, had a stage for which no path to a stable product was found, and the other five were off by 0.8 eV on average (about 80%). These checks, and any counts of repeated searches, are from calculations in our DFT code, another code. The quickest 26 of 28 steps that were searched afresh in both codes had the same sort of outcome, though in one a search found only a part of the path. Their r²SCAN+rVV10 barriers and other energies differed by a mean 0.018 eV (under 2%), and by at most 0.05 eV but for two reaction energies (0.13 and 0.28 eV), whose searches probably found different products. The other 2 weren't compared. RPBE has no dispersion term, so can put a state that dispersion binds, as it does a large adsorbed molecule, far too high. The methods' agreement is therefore also counted without it. A value “on a cluster” is a hybrid's on the slab, corrected to the named method on a cluster that is cut from it, and so isn't independent of that hybrid's."], "members": [{"member": "to *N (a back bond)", "note": "Its own record lists a doubt.", "r²SCAN+rVV10": 1.29, "CCSD(T) on a cluster": 1.56, "HSE06-D3(BJ)": 1.44, "rev-vdW-DF2": 1.29, "RPBE": 1.86, "ωB97M-V on a cluster": 1.48}, {"member": "to *NH (a back bond)", "note": "Its own record lists a doubt. The bond may stay as a dative one, so this is an addition across it.", "r²SCAN+rVV10": 1.17, "CCSD(T) on a cluster": 1.47, "HSE06-D3(BJ)": 1.32, "rev-vdW-DF2": 1.18, "RPBE": 1.89, "ωB97M-V on a cluster": 1.4}], "agreement": {"margin": 0.03, "all methods but CCSD(T) on a cluster and RPBE and ωB97M-V on a cluster": {"on_each_member's_sign": {"agree": 2, "disagree": 0}, "on_each_pair's_order": {"agree": 1, "disagree": 0}}, "all methods": {"on_each_member's_sign": {"agree": 2, "disagree": 0}, "on_each_pair's_order": {"agree": 0, "disagree": 0, "too_close_to_tell": 1}}, "HSE06-D3(BJ) against r²SCAN+rVV10": {"on_each_member's_sign": {"agree": 2, "disagree": 0}, "on_each_pair's_order": {"agree": 1, "disagree": 0}, "mean_difference": 0.15, "mean_absolute_difference_as_percent_of_the_mean_size": 12.2, "mean_absolute_difference_in_changes_between_members_as_percent_of_their_mean_size": 0.0}, "rev-vdW-DF2 against r²SCAN+rVV10": {"on_each_member's_sign": {"agree": 2, "disagree": 0}, "on_each_pair's_order": {"agree": 1, "disagree": 0}, "mean_difference": 0.005, "mean_absolute_difference_as_percent_of_the_mean_size": 0.4, "mean_absolute_difference_in_changes_between_members_as_percent_of_their_mean_size": 8.3}, "CCSD(T) on a cluster against r²SCAN+rVV10": {"on_each_member's_sign": {"agree": 2, "disagree": 0}, "on_each_pair's_order": {"agree": 1, "disagree": 0}, "mean_difference": 0.285, "mean_absolute_difference_as_percent_of_the_mean_size": 23.2, "mean_absolute_difference_in_changes_between_members_as_percent_of_their_mean_size": 25.0}, "RPBE against r²SCAN+rVV10": {"on_each_member's_sign": {"agree": 2, "disagree": 0}, "on_each_pair's_order": {"agree": 0, "disagree": 0, "too_close_to_tell": 1}, "mean_difference": 0.645, "mean_absolute_difference_as_percent_of_the_mean_size": 52.4, "mean_absolute_difference_in_changes_between_members_as_percent_of_their_mean_size": 125.0}, "ωB97M-V on a cluster against r²SCAN+rVV10": {"on_each_member's_sign": {"agree": 2, "disagree": 0}, "on_each_pair's_order": {"agree": 1, "disagree": 0}, "mean_difference": 0.21, "mean_absolute_difference_as_percent_of_the_mean_size": 17.1, "mean_absolute_difference_in_changes_between_members_as_percent_of_their_mean_size": 33.3}}}, {"quantity": "the adsorption energy, in eV", "methods_and_checks": ["Plane-wave PAW DFT on slabs in VASP 6.6.1, with no zero-point terms. A learned potential proposed the structures, r²SCAN+rVV10 converged them, and any other method is a single point on those. Where 17 saddles from the same search were set against experiments, mostly for small molecules on silicon and metals, r²SCAN+rVV10's energy from the gas was off by 0.38 eV on average (70% of their mean size), and too low in 16. Against seven measured activation energies of eliminations from silanes, halodisilanes and germanes in the gas, r²SCAN+rVV10 with zero-point terms was off by 0.18 eV on average (8%), and missed our mark on the changes between like reactions (0.28 eV off, or about 100% of their mean size). On those molecules ωB97M-V (7%) and CCSD(T) (5%) met our marks. The highest step of one atom's removal didn't predict the measured activation energies of eight whole etches of Si and SiO₂, and missed our mark. Three of those, all by halogens or their atoms, had a stage for which no path to a stable product was found, and the other five were off by 0.8 eV on average (about 80%). These checks, and any counts of repeated searches, are from calculations in our DFT code, another code. The quickest 26 of 28 steps that were searched afresh in both codes had the same sort of outcome, though in one a search found only a part of the path. Their r²SCAN+rVV10 barriers and other energies differed by a mean 0.018 eV (under 2%), and by at most 0.05 eV but for two reaction energies (0.13 and 0.28 eV), whose searches probably found different products. The other 2 weren't compared. RPBE has no dispersion term, so can put a state that dispersion binds, as it does a large adsorbed molecule, far too high. The methods' agreement is therefore also counted without it. A value “on a cluster” is a hybrid's on the slab, corrected to the named method on a cluster that is cut from it, and so isn't independent of that hybrid's."], "members": [{"member": "to *N (a back bond)", "note": "Its own record lists a doubt.", "r²SCAN+rVV10": -0.45, "CCSD(T) on a cluster": -0.36, "HSE06-D3(BJ)": -0.39, "rev-vdW-DF2": -0.39, "RPBE": -0.06, "ωB97M-V on a cluster": -0.38}, {"member": "to *NH (a back bond)", "note": "Its own record lists a doubt. The bond may stay as a dative one, so this is an addition across it.", "r²SCAN+rVV10": -0.45, "CCSD(T) on a cluster": -0.36, "HSE06-D3(BJ)": -0.39, "rev-vdW-DF2": -0.39, "RPBE": -0.05, "ωB97M-V on a cluster": -0.37}], "agreement": {"margin": 0.03, "all methods but CCSD(T) on a cluster and RPBE and ωB97M-V on a cluster": {"on_each_member's_sign": {"agree": 2, "disagree": 0}, "on_each_pair's_order": {"agree": 0, "disagree": 0, "too_close_to_tell": 1}}, "all methods": {"on_each_member's_sign": {"agree": 2, "disagree": 0}, "on_each_pair's_order": {"agree": 0, "disagree": 0, "too_close_to_tell": 1}}, "HSE06-D3(BJ) against r²SCAN+rVV10": {"on_each_member's_sign": {"agree": 2, "disagree": 0}, "on_each_pair's_order": {"agree": 0, "disagree": 0, "too_close_to_tell": 1}, "mean_difference": 0.06, "mean_absolute_difference_as_percent_of_the_mean_size": 13.3, "mean_absolute_difference_in_changes_between_members_as_percent_of_their_mean_size": null}, "rev-vdW-DF2 against r²SCAN+rVV10": {"on_each_member's_sign": {"agree": 2, "disagree": 0}, "on_each_pair's_order": {"agree": 0, "disagree": 0, "too_close_to_tell": 1}, "mean_difference": 0.06, "mean_absolute_difference_as_percent_of_the_mean_size": 13.3, "mean_absolute_difference_in_changes_between_members_as_percent_of_their_mean_size": null}, "CCSD(T) on a cluster against r²SCAN+rVV10": {"on_each_member's_sign": {"agree": 2, "disagree": 0}, "on_each_pair's_order": {"agree": 0, "disagree": 0, "too_close_to_tell": 1}, "mean_difference": 0.09, "mean_absolute_difference_as_percent_of_the_mean_size": 20.0, "mean_absolute_difference_in_changes_between_members_as_percent_of_their_mean_size": null}, "RPBE against r²SCAN+rVV10": {"on_each_member's_sign": {"agree": 2, "disagree": 0}, "on_each_pair's_order": {"agree": 0, "disagree": 0, "too_close_to_tell": 1}, "mean_difference": 0.395, "mean_absolute_difference_as_percent_of_the_mean_size": 87.8, "mean_absolute_difference_in_changes_between_members_as_percent_of_their_mean_size": null}, "ωB97M-V on a cluster against r²SCAN+rVV10": {"on_each_member's_sign": {"agree": 2, "disagree": 0}, "on_each_pair's_order": {"agree": 0, "disagree": 0, "too_close_to_tell": 1}, "mean_difference": 0.075, "mean_absolute_difference_as_percent_of_the_mean_size": 16.7, "mean_absolute_difference_in_changes_between_members_as_percent_of_their_mean_size": null}}}, {"quantity": "the reaction energy, in eV", "methods_and_checks": ["Plane-wave PAW DFT on slabs in VASP 6.6.1, with no zero-point terms. A learned potential proposed the structures, r²SCAN+rVV10 converged them, and any other method is a single point on those. Where 17 saddles from the same search were set against experiments, mostly for small molecules on silicon and metals, r²SCAN+rVV10's energy from the gas was off by 0.38 eV on average (70% of their mean size), and too low in 16. Against seven measured activation energies of eliminations from silanes, halodisilanes and germanes in the gas, r²SCAN+rVV10 with zero-point terms was off by 0.18 eV on average (8%), and missed our mark on the changes between like reactions (0.28 eV off, or about 100% of their mean size). On those molecules ωB97M-V (7%) and CCSD(T) (5%) met our marks. The highest step of one atom's removal didn't predict the measured activation energies of eight whole etches of Si and SiO₂, and missed our mark. Three of those, all by halogens or their atoms, had a stage for which no path to a stable product was found, and the other five were off by 0.8 eV on average (about 80%). These checks, and any counts of repeated searches, are from calculations in our DFT code, another code. The quickest 26 of 28 steps that were searched afresh in both codes had the same sort of outcome, though in one a search found only a part of the path. Their r²SCAN+rVV10 barriers and other energies differed by a mean 0.018 eV (under 2%), and by at most 0.05 eV but for two reaction energies (0.13 and 0.28 eV), whose searches probably found different products. The other 2 weren't compared. RPBE has no dispersion term, so can put a state that dispersion binds, as it does a large adsorbed molecule, far too high. The methods' agreement is therefore also counted without it. A value “on a cluster” is a hybrid's on the slab, corrected to the named method on a cluster that is cut from it, and so isn't independent of that hybrid's."], "members": [{"member": "to *N (a back bond)", "note": "Its own record lists a doubt. It's to the lowest product found, which is at another bond or site than the path. The path's own is +0.65 eV in r²SCAN+rVV10.", "r²SCAN+rVV10": 0.01, "HSE06-D3(BJ)": 0.16, "rev-vdW-DF2": 0.12, "RPBE": 0.52}, {"member": "to *NH (a back bond)", "note": "Its own record lists a doubt. The bond may stay as a dative one, so this is an addition across it.", "r²SCAN+rVV10": 0.54, "CCSD(T) on a cluster": 0.7, "HSE06-D3(BJ)": 0.68, "rev-vdW-DF2": 0.59, "RPBE": 1.23, "ωB97M-V on a cluster": 0.66}], "agreement": {"margin": 0.03, "all methods but RPBE and CCSD(T) on a cluster and ωB97M-V on a cluster": {"on_each_member's_sign": {"agree": 1, "disagree": 0, "too_close_to_tell": 1}, "on_each_pair's_order": {"agree": 1, "disagree": 0}}, "all methods": {"on_each_member's_sign": {"agree": 1, "disagree": 0, "too_close_to_tell": 1}, "on_each_pair's_order": {"agree": 1, "disagree": 0}}, "HSE06-D3(BJ) against r²SCAN+rVV10": {"on_each_member's_sign": {"agree": 1, "disagree": 0, "too_close_to_tell": 1}, "on_each_pair's_order": {"agree": 1, "disagree": 0}, "mean_difference": 0.145, "mean_absolute_difference_as_percent_of_the_mean_size": 52.7, "mean_absolute_difference_in_changes_between_members_as_percent_of_their_mean_size": 1.9}, "rev-vdW-DF2 against r²SCAN+rVV10": {"on_each_member's_sign": {"agree": 1, "disagree": 0, "too_close_to_tell": 1}, "on_each_pair's_order": {"agree": 1, "disagree": 0}, "mean_difference": 0.08, "mean_absolute_difference_as_percent_of_the_mean_size": 29.1, "mean_absolute_difference_in_changes_between_members_as_percent_of_their_mean_size": 11.3}, "RPBE against r²SCAN+rVV10": {"on_each_member's_sign": {"agree": 1, "disagree": 0, "too_close_to_tell": 1}, "on_each_pair's_order": {"agree": 1, "disagree": 0}, "mean_difference": 0.6, "mean_absolute_difference_as_percent_of_the_mean_size": 218.2, "mean_absolute_difference_in_changes_between_members_as_percent_of_their_mean_size": 34.0}}}]}